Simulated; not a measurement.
{"formula": "MgMnPdAu", "space_group": "F-43m", "property": "magnetic moments under pressure", "method": {"name": "r²SCAN, from cells of slightly less and more volume with the shape and atoms relaxed, at 0 K", "program": "dft", "known_error": "In our tests of r²SCAN on three strongly magnetic metals, the net moment's fall with pressure was within 12% of the measured one in two of them, but three times too small in YFe₂, and in 29 crystals whose d ln m/d ln V was 1 or more, another meta-GGA found no magnetic order in half, and typically differed by a factor of two in the rest."}, "notes": ["The values leave out spin–orbit coupling.", "The remaining notes are on the crystal's structure and ground state.", "r²SCAN can give a metal moments that are too large, or that the real one lacks, and can choose the wrong order."], "caution": "The crystal's structure or ground state is in some doubt; see the notes after the results.", "values": {"log_moment_slope_with_log_volume": 0.27, "hydrostatic_bulk_modulus_GPa": 114}, "structure": {"cell": {"a": 6.365}, "sites": [["Mg", "4a", 0, 0, 0], ["Mn", "4b", 0.5, 0.5, 0.5], ["Pd", "4c", 0.25, 0.25, 0.25], ["Au", "4d", 0.75, 0.75, 0.75]], "relaxed_in": "r²SCAN", "starting_structure": "a calculated one from the Alexandria database"}, "ground_state": {"method": "r²SCAN", "program": "dft", "energy_above_hull_meV_per_atom": 49, "magnetic_order": "antiferromagnetic"}, "notes_on_the_results": {"notes": ["With 2% less and more volume (steps of 0.02 in ln V), and the shape and atoms relaxed, in the same magnetic order, the pressure changes by +2.39 and −2.16 GPa, which is a bulk modulus of 114 GPa.", "The integral of the spin density's size, which is 1.18 μB per atom, changes by −0.55% when squeezed and by +0.53% when stretched, so d ln m/d ln V is 0.27.", "The remaining notes are on the crystal's structure and ground state.", "A non-collinear magnetic order, of which none was calculated, is likely to be lower.", "In its magnetic order, a distortion strains the crystal by up to 1.4%, which is averaged out in the structure that is given."]}, "run_times": {"this_property": ["r²SCAN relaxation in a fixed cell, 7 runs (16 atoms, 392 k-points, spin-polarised, 1 step): 20 to 43 s each on 16 vCPUs, summing to 3.4 min."]}}